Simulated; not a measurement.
{"formula": "ScNi3Zn2", "space_group": "P6/mmm", "property": "relaxed structure and formation energy", "method": {"name": "r²SCAN", "program": "dft", "known_error": "On alloys and other crystals with few anions or none in our tests, it missed measured formation enthalpies by 0.05 eV per atom and volumes by 1.5% on average. Its competing phases and elements may have used any of our builds. Put on one zero, their energies agreed within 0.13 meV per atom in nine of ten, but about one magnetic run in fifty ended in another state."}, "notes": ["A learned potential took the relaxation's first steps, and DFT finished it. No distortion of lower symmetry was looked for, except any that an order of spins or orbitals brings, so the crystal may be unstable against one.", "The hull is built from a list of measured and predicted phases of these elements, in the same method. Most of those were relaxed by a learned potential and then loosely by DFT, which in a few left the potential's cell as it was.", "In our tests the cohesive energies of 22 transition metals missed by 0.4 eV per atom on average, and a compound carries its elements' errors in proportion.", "The states at the Fermi level are averaged over about 0.1 eV.", "The formation energy is relative to hcp Sc (ferromagnetic in r²SCAN, unlike the real metal; the moments lower that metal by about 40 meV per Sc atom), ferromagnetic fcc Ni and hcp Zn.", "Our list of phases has no other structure of this formula, so none was compared."], "values": {"formation_energy_eV_per_atom": -0.299, "energy_above_hull_meV_per_atom": 83, "cohesive_energy_eV_per_atom": 3.79, "band_gap_eV": 0.0, "states_at_fermi_level_per_eV_per_atom": 0.58, "unenhanced_sommerfeld_coefficient_mJ_per_K2_per_mol_of_atoms": 1.37, "density_g_per_cm3": 7.16, "volume_Å3_per_atom": 13.59, "magnetic_order": "none", "dimensions_of_bonding": 3, "is_polar": false, "nearest_neighbours_Å": {"Ni–Zn": 2.39, "Sc–Zn": 2.86}, "neighbours": {"Sc": "6 Zn at 2.86 Å and 12 Ni at 3.13 Å", "Ni": "4 Zn at 2.39 Å, 4 Ni at 2.48 Å and 4 Sc at 3.13 Å [icosahedron]", "Zn": "6 Ni at 2.39 Å, 3 Sc at 2.86 Å and 3 Zn at 2.86 Å"}, "shortest_distances_of_other_pairs_Å": {"Sc–Sc": 3.84}, "lowest_mixture_of_other_formulas": [{"formula": "ScNi2Zn3", "space_group": "Imm2", "share_of_atoms": 0.5, "formation_energy_eV_per_atom": -0.379, "structure_is_from": "our own calculations"}, {"formula": "ScNi4Zn", "space_group": "F-43m", "share_of_atoms": 0.5, "formation_energy_eV_per_atom": -0.384, "structure_is_by_analogy": true}], "energy_above_that_mixture_meV_per_atom": 83}, "structure": {"cell": {"a": 4.954, "c": 3.836}, "sites": [["Sc", "1a", 0, 0, 0], ["Ni", "3g", 0.5, 0, 0.5], ["Zn", "2c", "1/3", "2/3", 0]], "relaxed_in": "r²SCAN", "before_relaxation": {"source": "a calculated one from the Alexandria database", "space_group": "P6/mmm", "cell": {"a": 5.016, "c": 3.885}, "sites": [["Sc", "1a", 0, 0, 0], ["Ni", "3g", 0.5, 0, 0.5], ["Zn", "2c", "1/3", "2/3", 0]]}}, "notes_on_the_results": {"notes": ["No lower state came from starting with parallel or opposed spins."]}, "run_times": {"relaxation_and_ground_state": ["The learned potential PET-OMat, first guess at the structure, which DFT may not use (6 atoms): 13 s on 4 vCPUs (AMD EPYC).", "r²SCAN single point, 14 runs: from 4 s (6 atoms, 490 k-points, light settings) to 39 s (12 atoms, 216 k-points, spin-polarised, light settings) on 4 vCPUs, summing to 2.9 min.", "r²SCAN relaxation (6 atoms, 640 k-points, 5 steps): 12 s on 4 vCPUs (AMD EPYC).", "r²SCAN single point with band energies (6 atoms, 640 k-points, bands at 213 k-points): 10 s on 4 vCPUs (AMD EPYC).", "Together these used 14 vCPU-minutes."]}}